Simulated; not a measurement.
{"formula": "NaLuPo2", "space_group": "R-3m", "property": "effective masses", "method": {"name": "r²SCAN+rVV10 without spin–orbit coupling or phonons, as the bare bands' conductivity masses, averaged over each edge's carriers at 300 K", "program": "The DFT code and BoltzTraP2 26.3.1", "known_error": "In our tests on two lead chalcogenides, of whose gaps spin–orbit coupling takes much, masses without it were about four times the measured ones or more."}, "notes": ["A carrier's mass is the harmonic mean over directions.", "The distance to the next band is the least at one k-point, among the states within 0.1 eV of the edge.", "Spin–orbit coupling splits a degenerate valence top, and can make the holes' density-of-states mass lighter.", "Coordinates of k are in the reciprocal axes of the conventional cell.", "The remaining notes are on the crystal's structure and ground state.", "Nearly all the compounds of Po from which the hull is built are copies of like elements' compounds, so a missing competing phase is likelier than usual.", "Without spin–orbit coupling, the gap in r²SCAN+rVV10 of a compound of Pb, Bi or Po can be far wider than the real one, as it is in PbTe and Bi₂Te₃.", "With spin–orbit coupling a gap in r²SCAN+rVV10 is usually too narrow, so it needn't be nearer the real one than the gap without."], "caution": "Some of these results are doubtful; see the notes after them.", "structure": {"cell": {"a": 4.433, "c": 22.802}, "sites": [["Na", "3a", 0, 0, 0], ["Lu", "3b", 0, 0, 0.5], ["Po", "6c", 0, 0, 0.2444]], "relaxed_in": "r²SCAN+rVV10", "starting_structure": "a guess, made by putting other elements into another crystal's structure, with its cell estimated from like compounds, by learned potentials and a fit to DFT's volumes"}, "values": {"electron_mass_mₑ": 0.45, "electron_masses_by_direction_mₑ": {"in the ab plane": 0.37, "along c": 0.8}, "electron_density_of_states_mass_mₑ": 1.4, "effective_density_of_conduction_states_at_300_K_per_cm3": 4.3e+19, "conduction_bottom_at": "zone-boundary point k = (0, 0.5, 1)", "distance_to_the_next_conduction_band_eV": 1.22, "hole_mass_mₑ": 0.41, "hole_masses_by_direction_mₑ": {"in the ab plane": 0.29, "along c": 2.2}, "hole_density_of_states_mass_mₑ": 0.89, "effective_density_of_valence_states_at_300_K_per_cm3": 2.1e+19, "valence_top_at": "Γ", "distance_to_the_next_valence_band_eV": 0.0}, "ground_state": {"method": "r²SCAN+rVV10", "program": "dft", "energy_above_hull_meV_per_atom": 0, "magnetic_order": "none"}, "notes_on_the_results": {"notes": ["Spin–orbit coupling, which is left out, takes much of HSE06's gap, so the real masses may be far from these, and even several times lighter.", "Two bands meet at the valence top, to within 5 meV."]}, "run_times": {"this_property": ["r²SCAN+rVV10 single point with band energies, 4 runs (4 atoms, 75 k-points): from 19 s (bands at 58 k-points) to 40 s (bands at 252 k-points) on 4 vCPUs (Intel Xeon), summing to 2.1 min.", "r²SCAN+rVV10 single point with band energies, 2 runs (4 atoms, 75 k-points, bands at 320 k-points): 11 to 18 s each on 16 vCPUs (Intel Xeon).", "BoltzTraP2, band interpolation and Boltzmann transport (4 atoms, 4 bands, 749 irreducible k-points): 33 s on 4 vCPUs (AMD EPYC).", "Together these used 18 vCPU-minutes."]}}